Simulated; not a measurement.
{"formula": "KCuPuTe3", "space_group": "Cmcm", "property": "effective masses", "method": {"name": "r²SCAN+rVV10 without spin–orbit coupling or phonons, as the bare bands' conductivity masses, averaged over each edge's carriers at 300 K", "program": "The DFT code and BoltzTraP2 26.3.1", "known_error": "We have no test on magnets or on bands as narrow as its electrons', whose masses depend strongly on the functional, and whose real carriers often hop as small polarons."}, "notes": ["A carrier's mass is the harmonic mean over directions.", "The distance to the next band is the least at one k-point, among the states within 0.1 eV of the edge.", "The moments are held in their order, which a real crystal may have lost at 300 K. Another order, even of nearly the same energy, can halve or double a heavy mass.", "Values are capped at 50 mₑ. A heavier mass is only rough, and the interpolation's noise can make it far too light.", "In reality an actinide's 5f bands are much changed by spin–orbit coupling and by correlation, which are left out, so the figures for any edge that is made of them are only a rough guide.", "The remaining notes are on the crystal's structure and ground state.", "A partly filled 5f shell has several states in r²SCAN, and a calculation can end in one that is up to 0.1 eV per atom above the lowest, with another gap and another ranking of the magnetic orders.", "The ground state's band edges weren't searched for again with spin–orbit coupling, so its gap with that may be too wide. The ground state's two gaps alone don't show whether spin–orbit coupling has inverted the bands.", "r²SCAN+rVV10 can choose the wrong magnetic order, or give one to a crystal that really has none."], "caution": "Some of these results are doubtful; see the notes after them.", "structure": {"cell": {"a": 4.365, "b": 15.191, "c": 11.369}, "sites": [["K", "4c", 0, 0.2518, 0.25], ["Cu", "4c", 0, 0.5325, 0.25], ["Pu", "4a", 0, 0, 0], ["Te", "4c", 0, 0.9317, 0.25], ["Te", "8f", 0, 0.3682, 0.564]], "relaxed_in": "r²SCAN+rVV10", "starting_structure": "a calculated one from the Open Quantum Materials Database"}, "values": {"electron_mass_mₑ": 6.7, "electron_masses_by_direction_mₑ": {"along a": 3.5, "along c": 6.4, "along b": "over 50"}, "electron_density_of_states_mass_mₑ": 11, "effective_density_of_conduction_states_at_300_K_per_cm3": 9.6e+20, "distance_to_the_next_conduction_band_of_its_spin_eV": 0.0, "hole_mass_mₑ": 2.3, "hole_masses_by_direction_mₑ": {"along c": 1.4, "along a": 1.7, "along b": "over 50"}, "hole_density_of_states_mass_mₑ": 5.0, "effective_density_of_valence_states_at_300_K_per_cm3": 2.8e+20, "distance_to_the_next_valence_band_of_its_spin_eV": 0.0}, "ground_state": {"method": "r²SCAN+rVV10", "program": "dft", "energy_above_hull_meV_per_atom": 7, "magnetic_order": "antiferromagnetic"}, "notes_on_the_results": {"notes": ["Electrons: 3.47 mₑ along a, 6.42 along c and over 1000 along b, with a harmonic mean of 6.75. Their density-of-states mass, with all bands and valleys, is 11.3 mₑ. At the edge's own wavevector, the next band of its spin lies 0.01 eV higher. Among the states within 0.1 eV of the edge, that vertical distance falls to zero.", "Holes: 1.41 mₑ along c, 1.66 along a and 72 along b, with a harmonic mean of 2.26. Their density-of-states mass, with all bands and valleys, is 4.97 mₑ. Two bands of one spin meet at the edge, to within 5 meV.", "HSE06 leaves no gap, so the real crystal may be a semimetal without these band edges.", "The magnetic cell is twice as large as the crystal's primitive cell. That folds the bands, so the next band can be the same one, brought from another wavevector.", "The remaining notes are on the crystal's structure and ground state.", "The ground state's moments on plutonium are the spins alone, without the orbital moments that spin–orbit coupling brings. The real moments on plutonium, and their order, may be quite different, or they may vanish.", "In r²SCAN+rVV10, a gap as narrow as this crystal's is often half the real one, or less."]}, "run_times": {"this_property": ["r²SCAN+rVV10 single point with band energies, 8 runs (24 atoms, 144 k-points, spin-polarised): from 11 min (bands at 251 k-points) to 40 min (bands at 160 k-points) on 32 vCPUs, summing to 3.0 h.", "BoltzTraP2, band interpolation and Boltzmann transport (24 atoms, 32 bands, 619 irreducible k-points): 13 s on 4 vCPUs (AMD EPYC).", "Together these used 97 vCPU-hours."]}}